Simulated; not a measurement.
{"formula": "Mg3Al2Si3O12", "space_group": "Ia-3d", "property": "the optical frequencies, with the atoms that move in each", "method": {"name": "lattice dynamics at Γ, starting from the crystal as relaxed in PBEsol", "program": "our DFT code", "run_in": "PBEsol", "as_run": ["Our DFT code calculated the vibrations at Γ by perturbation theory in PBEsol, for the relaxed crystal."], "in_general": "The harmonic frequencies at the zone centre of the primitive cell are calculated in the ground state's own method and magnetic order, for a metal or an insulator. They leave out the longitudinal shift, anharmonicity and the rest of the zone, so they can't show that a crystal is stable. Against 15 or more crystals' measurements, r²SCAN's and HSE06's highest frequency was typically 2 or 3% off, more if soft. Our DFT code gives the force constants, or VASP the forces on displaced atoms, from which our own scripts take them. The scripts impose the crystal's symmetry and the acoustic sum rule, and find the modes."}, "notes": ["Our DFT code calculated the vibrations at Γ by perturbation theory in PBEsol, for the relaxed crystal."], "structure": {"cell": {"a": 11.467}, "sites": [["Mg", "24c", 0.125, 0, 0.25], ["Al", "16a", 0, 0, 0], ["Si", "24d", 0.375, 0, 0.25], ["O", "96h", 0.0326, 0.5513, 0.3468]], "relaxed_in": "PBEsol", "starting_structure": "a measured one from the Crystallography Open Database"}, "values": {"lowest_optical_vibration_at_Γ_in_cm⁻¹": 124, "highest_vibration_at_Γ_without_the_longitudinal_shift_in_cm⁻¹": 1038}, "notes_on_the_results": {"notes": ["Optical vibrations at Γ in cm⁻¹, each with the element that has the largest share of its kinetic energy: 124 (×3, 78% Mg), 129 (×3, 59% Mg), 134 (×3, 52% O), 135 (×3, 93% Mg), 137 (74% O), 163 (×3, 91% Mg), 169 (×3, 55% Mg), 172 (×3, 77% O), 189 (×3, 79% Mg), 196 (×3, 51% O), 202 (×2, 41% Mg), 203 (×3, 33% Mg), 203 (×2, 58% O), 204 (×3, 62% O), 211 (×3, 58% O), 215 (×3, 43% O), 229 (54% Mg), 251 (×3, 46% O), 255 (×3, 82% O), 261 (×3, 83% Mg), 273 (×3, 83% O), 279 (×3, 65% O), 279 (×3, 38% O), 292 (×2, 70% Mg), 302 (56% O), 303 (67% O), 304 (×2, 99% O), 305 (84% Mg), 309 (×3, 64% O), 318 (×3, 83% Mg), 325 (×3, 57% O), 327 (×3, 48% O), 328 (×3, 62% O), 331 (×2, 64% O), 331 (×3, 65% O), 332 (×3, 78% O), 335 (×2, 71% O), 339 (×3, 72% O), 350 (100% O), 361 (54% O), 361 (×2, 74% O), 363 (×2, 77% O), 365 (×3, 61% O), 366 (×3, 86% O), 372 (×3, 77% O), 376 (89% O), 389 (×3, 67% O), 405 (×3, 41% Al), 413 (×2, 51% O), 427 (79% O), 438 (×3, 61% O), 440 (×3, 55% Al), 447 (66% O), 455 (×3, 87% O), 457 (×3, 93% O), 470 (×3, 89% O), 483 (×3, 80% O), 483 (×3, 75% O), 492 (×3, 73% O), 492 (×2, 62% O), 497 (×2, 98% O), 505 (72% Al), 517 (×3, 54% Al), 525 (×3, 41% O), 533 (×2, 70% O), 537 (100% O), 553 (×3, 85% O), 559 (63% O), 567 (×3, 45% O), 572 (×3, 91% O), 603 (×2, 74% O), 615 (×3, 65% O), 618 (×3, 80% O), 624 (×3, 62% O), 633 (×2, 59% O), 646 (×3, 58% O), 690 (65% O), 837 (×3, 64% O), 841 (×2, 100% O), 851 (×3, 58% O), 853 (×3, 80% O), 854 (×3, 60% O), 860 (×3, 93% O), 883 (97% O), 883 (×3, 63% O), 884 (×3, 58% O), 884 (×2, 91% O), 890 (×3, 65% O), 897 (100% O), 919 (×2, 56% O), 921 (×2, 54% O), 930 (×3, 70% O), 949 (×3, 68% O), 951 (×3, 60% O), 1005 (64% O), 1019 (58% O), 1038 (×3, 62% O). In a polar crystal these are the transverse frequencies.", "Each element's frequency in cm⁻¹, if one of its atoms moved in every primitive cell, all in step, with the other atoms held, as a root mean square over sites and directions: Mg 259, Al 453, Si 648 and O 563. The root mean square of all the frequencies at Γ, with the three acoustic ones as zero, is 533 cm⁻¹."]}, "run_times": {"this_calculation": ["Our DFT code, PBEsol DFPT Γ-point phonons with their ground state (80 atoms, 3×3×3 k-mesh): 99 s on 16 vCPUs (AMD EPYC)."]}}